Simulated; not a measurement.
{"step": "Al(Me-amd)I2* → Al(Me-amd)I* + I*", "abbreviations": {"Me-amd": "N,N'-dimethylacetamidinate, C4H9N2"}, "face": "θ-CuAl₂(001)", "about": "Part of a network of reactions for the thermal atomic layer deposition of CuAl2 on itself. The slab was cut from the crystal at rev-vdW-DF2's lattice (a = 6.044, c = 4.870 Å), and is 7.1 Å thick, with its lowest 55% of atoms held and Al outermost. In rev-vdW-DF2 it had the lowest surface energy of 29 endings of 9 low-index faces that aren't polar, each in its smallest cell, at chemical potentials midway between those of the film's equilibria with its two neighbouring solids. In rev-vdW-DF2's tests of this slab with Cl, CO and an adatom, a finer k-mesh than the energies' moved an energy of adsorption by up to 0.07 eV (5.8%), a wider cell (where the site was the same) by 0.02 eV (1.8%), and more held layers by 0.10 eV (8.0%), where the percentages are of those energies' mean size. The film is taken to be this form of the crystal, though it may grow in another, or be amorphous.", "method": "Plane-wave PAW DFT in our DFT code. rev-vdW-DF2 made the structures and vibrations, from starts that learned potentials proposed, and r²SCAN+rVV10, optB88-vdW and RPBE are single points on those structures. optB88-vdW is close kin to rev-vdW-DF2, so their agreement shows little, and RPBE has no dispersion, so it binds large fragments too weakly. A star marks what is adsorbed. Each fragment is alone in its cell on a clean face, where a film that grows is crowded and rough. Energies are electronic, with no zero-point energy unless they say so. The slab is Al64Cu24, with its lowest 48 atoms held, in a cell of 1.46 nm² by 25 Å, with a dipole correction. Its k-mesh is 3×3 for structures and 3×3 for energies, which are extrapolated from a Gaussian smearing of 0.2 eV. Each energy had a search for lower electronic states. rev-vdW-DF2's also tested for a magnet, and the other methods have spin only where it found one. Wavenumbers are with the slab held still, so by the reduced mass the stretch of a bond to one of its atoms is too low, by up to about half where that atom is much the lighter. Reactants and products are each at their lowest found, and apart, from runs that aren't among those timed here. Free molecules and solids were relaxed in rev-vdW-DF2 too, in cells and meshes of their own, and each method has one cutoff for them and the slab. Atoms count as bonded within 1.22 times the sum of their covalent radii plus 0.1 Å, and hollows of different stacking aren't told apart.", "search": "The learned potential PET-MAD began 18 scans and 40 guesses with the bonds half made, and refined the lowest, which it also tried at 24 other places. Another learned potential climbed from 32 copies of the lowest tops. DFT tried 3 of the lowest paths, and a lower one may exist. Moves between sites and conformers are taken to be faster than the step. One calculator jumped between all these structures, which is the likely cause of any warning on its trajectory's energy.", "known_errors": ["Against 15 barriers of small molecules on Ru, Rh, Ir and NiAl, derived from measurements (three are those of functionals that match molecular beams, one of them RPBE), the mean absolute error was 0.41 eV (46% of the mean size) in rev-vdW-DF2, 0.50 (55%) in r²SCAN+rVV10, 0.35 (39%) in optB88-vdW and 0.16 (18%) in RPBE. On average rev-vdW-DF2 put the 7 from the gas 0.56 eV (77%) too low, the 5 splittings on the surface 0.29 eV (31%) too low and the 3 recombinations 0.28 eV (22%) too high. In rev-vdW-DF2, 29 differences between them of over 0.2 eV (0.87 on average) were 58% off, and 86% had the right sign. So rev-vdW-DF2 missed our pass mark (0.2 eV and 25%, with differences under 50% off and 85% right in sign). RPBE met it. Trends between faces are barely tested. No measured case had a halogen, a precursor or a large ligand, or was on Mo or a silicide.", "In all 26 whole reactions that were checked against tabulated enthalpies (of metal halides, carbonyls and RuO₄), all four methods put the way from the gaseous precursor to the film too far uphill, by a mean 1.6 to 1.9 eV a molecule (47% to 57% of the mean size). Their spread doesn't show this error, and how it's shared among the steps is unknown.", "A random 162 steps were searched again on PET-MAD alone, about three times as hard and from another seed. In rev-vdW-DF2 its top was over 0.1 eV lower (about 14% of a typical barrier) in 24, and that much higher in 11. Only 10 of the lower ones were converged saddles that lead to the products, and those were at most 0.5 eV lower.", "As a test of the program alone, VASP made r²SCAN+rVV10 single points on the same structures for 1099 steps of smaller fragments without spin. Its barriers differed from our DFT code's by a mean 0.004 eV (0.6% of their mean size), and by at most 0.03."], "outcome": "The top is a saddle that was converged on DFT's forces, with a negative curvature along its mode. DFT relaxations from its two sides gave the structures before and after it. Those could stop at 0.05 eV/Å, so either may be a shelf and no true minimum.", "top_above_the_reactants_eV": {"rev-vdW-DF2": 0.11, "r²SCAN+rVV10": 0.17, "optB88-vdW": 0.08, "RPBE": 0.04, "range": "0.13 eV, of values near zero (0.09 eV without RPBE)"}, "top_above_the_free_molecule_eV": {"rev-vdW-DF2": -1.99, "r²SCAN+rVV10": -2.14, "optB88-vdW": -2.07, "RPBE": -0.02, "range": "2.12 eV, 136% of their mean size (0.15 eV without RPBE)", "signs": "too near zero to tell"}, "reaction_energy_eV": {"rev-vdW-DF2": -0.1, "r²SCAN+rVV10": -0.01, "optB88-vdW": -0.17, "RPBE": -0.43, "range": "0.42 eV, 237% of their mean size (0.16 eV without RPBE)", "signs": "too near zero to tell"}, "rates": {"about": "By transition-state theory, at kT/h over the highest in free energy of the top and the two sides, with no tunnelling, diffusion or count of equivalent paths. Where two fragments meet, a constant is per site, and is to be multiplied by both coverages. The adsorbate's atoms vibrate harmonically on a rigid slab, with imaginary modes and those under 50 cm⁻¹ raised to that, which understates the entropy of what is loosely bound.", "°C": [200, 300, 400], "forward": {"rev-vdW-DF2_zero_point_change_to_the_top_eV": 0.0, "rev-vdW-DF2_prefactor_over_the_top_at_300_°C_per_s": "2.7e+12", "log10_rate_constant_per_s": {"rev-vdW-DF2": [11.2, 11.5, 11.6], "r²SCAN+rVV10": [10.6, 10.9, 11.2], "optB88-vdW": [11.6, 11.8, 11.9], "RPBE": [12.1, 12.1, 12.2], "range": [1.5, 1.2, 1.0], "range_without_RPBE": [1.0, 0.9, 0.7]}}, "backward": {"rev-vdW-DF2_zero_point_change_to_the_top_eV": -0.01, "rev-vdW-DF2_prefactor_over_the_top_at_300_°C_per_s": "2.8e+12", "log10_rate_constant_per_s": {"rev-vdW-DF2": [10.3, 10.7, 11.0], "r²SCAN+rVV10": [10.6, 10.9, 11.2], "optB88-vdW": [9.9, 10.3, 10.7], "RPBE": [7.6, 8.4, 9.1], "range": [3.0, 2.5, 2.1], "range_without_RPBE": [0.7, 0.6, 0.5]}}, "from_the_gas": {"about": "Of an ideal gas that is trapped at every collision, and then either leaves or takes this step, on 15 sites a nm².", "collisions_per_site_and_s_at_10_Pa": [4200.0, 3800.0, 3500.0], "log10_chance_per_collision": {"rev-vdW-DF2": [0.0, 0.0, 0.0], "r²SCAN+rVV10": [0.0, 0.0, 0.0], "optB88-vdW": [0.0, 0.0, 0.0], "RPBE": [-9.4, -9.3, -9.2], "range": [9.4, 9.3, 9.2], "range_without_RPBE": [0.0, 0.0, 0.0]}}}, "in_rev-vdW-DF2": {"apart": {"Al(Me-amd)I2*": "Al to 4 Al and 1 Cu; N to 1 Al (×2); C to 1 Al; I to 1 Al (×2)", "Al(Me-amd)I*": "Al to 3 Al; N to 1 Al (×2); C to 1 Al", "I*": "I to 2 Al"}, "along_the_path": {"before": {"eV_against_the_top_on_the_structures_mesh": -0.11, "parting_Al1–I18_Å": 2.86, "bonded": "Al to 4 Al and 1 Cu; N to 1 Al (×2); C to 1 Al; I to 1 Al (×2)"}, "top": {"eV_against_the_top_on_the_structures_mesh": 0.0, "parting_Al1–I18_Å": 4.11, "bonded": "Al to 4 Al and 1 Cu; N to 1 Al (×2); C to 1 Al; I to 2 Al"}, "after": {"eV_against_the_top_on_the_structures_mesh": -0.12, "parting_Al1–I18_Å": 5.14, "bonded": "Al to 4 Al and 1 Cu; N to 1 Al (×2); C to 1 Al; I to 1 Al"}}, "at_the_top": {"bonds_to_the_slab_Å": {"Al1–Cu(s)": [2.53], "Al1–Al(s)": [2.8, 2.81, 3.06, 3.1], "N6–Al(s)": [2.0], "C7–Al(s)": [2.13], "N12–Al(s)": [1.91], "I18–Al(s)": [2.83, 3.12]}, "own_bonds_Å": {"Al1–N6": 1.97, "C2–N6": 1.48, "Al1–C7": 2.55, "N6–C7": 1.52, "C7–C8": 1.52, "Al1–N12": 1.97, "C7–N12": 1.53, "N12–C13": 1.47, "Al1–I17": 2.55}, "bader_charge_e": -1.81, "bader_charges_e": {"Al1": 1.95, "C2": 0.3, "N6": -1.5, "C7": -0.07, "C8": 0.02, "N12": -1.52, "C13": 0.31, "I17": -0.71, "I18": -0.66}, "work_function_eV": {"clean": 4.06, "with_it": 4.08}, "d_band_centre_of_the_bonded_atoms_when_clean_eV": -3.8, "largest_move_of_a_slab_atom_Å": 0.39, "wavenumbers_cm-1": "12i 24 38 40 80 87 112 121 133 150 194 204 220 239 295 305 321 342 361 368 410 435 529 541 659 723 737 999 1021 1057 1072 1075 1097 1102 1136 1170 1352 1395 1401 1416 1422 1433 1441 1450 1458 2905 2905 2927 2978 2980 2994 3006 3010 3016", "structure_Å": "Al1 0.00 0.00 1.71; C2 1.35 2.53 2.94; H3 0.42 3.12 2.91; H4 2.20 3.21 2.75; H5 1.44 2.11 3.95; N6 1.28 1.48 1.90; C7 2.48 0.55 1.81; C8 3.45 0.66 2.97; H9 3.92 1.66 2.99; H10 4.27 -0.06 2.85; H11 2.99 0.49 3.96; N12 1.79 -0.82 1.75; C13 2.16 -1.85 2.73; H14 1.52 -2.72 2.57; H15 2.01 -1.51 3.77; H16 3.21 -2.17 2.61; I17 -1.44 -0.97 3.57; I18 -2.44 3.17 2.65; Cu(s) -0.38 0.00 -0.79; Al(s) 0.69 2.23 0.15; Al(s) 1.71 -1.27 -0.11; Al(s) -2.47 1.12 0.29; Al(s) -1.25 -2.25 -0.01; Al(s) 3.58 0.96 0.03; Al(s) -1.35 3.91 0.15"}}, "notes": ["No barrier was sought between the gas and its adsorbed state."], "run_times": ["a search for a fragment's poses with the learned potential PET-MAD (106 atoms): 678 s on 16 vCPUs (AMD EPYC).", "a search for a step's saddles with the learned potential PET-MAD (106 atoms): 1,000 s on 16 vCPUs (AMD EPYC).", "rev-vdW-DF2 search for a saddle and its ends in our DFT code, with the learned potential PET-MAD choosing the steps (106 atoms): 1,321 s on 16 vCPUs (AMD EPYC).", "rev-vdW-DF2 relaxation of a slab in our DFT code (88 atoms): 45 s on 16 vCPUs (AMD EPYC).", "rev-vdW-DF2 single point on a slab in our DFT code, with a search for lower electronic states, 3 runs (88 to 106 atoms): 29 to 360 s each on 16 vCPUs (AMD EPYC).", "r²SCAN+rVV10 single point on a slab in our DFT code, with a search for lower electronic states, 2 runs (88 to 106 atoms): 112 to 233 s each on 16 vCPUs (AMD EPYC).", "optB88-vdW single point on a slab in our DFT code, with a search for lower electronic states, 2 runs (88 to 106 atoms): 32 to 93 s each on 16 vCPUs (AMD EPYC).", "RPBE single point on a slab in our DFT code, with a search for lower electronic states, 2 runs (88 to 106 atoms): 34 to 57 s each on 16 vCPUs (AMD EPYC).", "searches for saddles and their ends with a learned potential, and not DFT (106 atoms): 20 s on one shared H100.", "rev-vdW-DF2 force constants of an adsorbate by finite differences in our DFT code, 3 runs (106 atoms): 1,185 to 1,423 s each on 16 vCPUs (AMD EPYC)."]}